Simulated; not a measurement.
{"formula": "SrNiAl4", "space_group": "Cmcm", "property": "orbital make-up of the electronic states", "method": {"name": "r²SCAN, with Löwdin's projections of the states", "program": "our DFT code", "known_error": "In our tests on 61 crystals, our DFT code and VASP agreed within 0.05 eV on a centre and 1 point on a share nine times in ten, but another choice of orbitals often changes a share by 10 to 60% of itself, and typically moves a centre by 0.1 eV, or by 0.3 for an early metal's d and 0.7 for a metal's p."}, "notes": ["Our DFT code projects the states on free atoms' orbitals, made orthogonal by Löwdin's method, and our own script averages over energy, so counts and shares are approximate.", "A shell's centre is the mean energy of the middle 80% of its filled states, over all its element's atoms, and its marks are the means around their 10% and 90% points. Its count includes its share of the bonds, so a formally empty shell has one too.", "Energies are from the Fermi level, and states are counted down to −12 eV, or −17 for Al 3p. A shell may have gaps between its marks, so its centre is a mean and needn't be a level. Weight in a distant band can pull a mark far out, and the centre too.", "Densities of states are of both spins, and are converged to about 5%, except beside narrow peaks and in dips. Those at the Fermi level are averaged over about 0.1 eV, so beside a steep edge they take in its tail.", "The rest of the states lies in shells that aren't named, such as most elements' outer s, or in no orbital, as between the atoms. Most metals' empty p shells aren't projected on, so their neighbours' counts and shares take in part of that weight.", "The empty d shell of Sr is projected on for the shares, and not for the counts.", "The d shell of Sr is wide enough to take in part of the neighbours' states, so its weight at the Fermi level can be too high."], "values": {"filled_shells": {"Ni 3d": {"electrons_per_atom": 8.9, "centre_eV": -2.33, "lower_mark_eV": -3.4, "upper_mark_eV": -1.3}, "Al 3p": {"electrons_per_atom": 2.3, "centre_eV": -2.9, "lower_mark_eV": -6.8, "upper_mark_eV": -0.6}}, "states_at_the_fermi_level_per_eV_per_atom": 0.31, "mean_states_per_eV_per_atom_in_ranges_from_the_fermi_level": {"−1.5 to 0 eV": 0.54, "−0.3 to 0 eV": 0.32, "0 to 0.3 eV": 0.3, "0 to 1.5 eV": 0.3}, "shares_at_the_fermi_level_percent": {"Al 3p": 54, "Sr 4d": 18, "Ni 3d": 13, "the rest": 15}, "states_at_the_fermi_level_per_eV_per_atom_of_its_element": {"Sr 4d": 0.35, "Ni 3d": 0.25, "Al 3p": 0.25}}, "structure": {"cell": {"a": 4.135, "b": 16.077, "c": 6.721}, "sites": [["Sr", "4c", 0, 0.3823, 0.25], ["Ni", "4c", 0, 0.7249, 0.25], ["Al", "4a", 0, 0, 0], ["Al", "4c", 0, 0.5811, 0.25], ["Al", "8f", 0, 0.1937, 0.0566]], "relaxed_in": "r²SCAN", "starting_structure": "a guess, made by putting other elements into another crystal's structure, and relaxing or resizing it with learned potentials"}, "ground_state": {"method": "r²SCAN", "program": "our DFT code", "energy_above_hull_meV_per_atom": 76, "magnetic_order": "none"}, "notes_on_the_results": {"notes": ["Within 1.5 eV of the Fermi level the density of states, per eV and atom and averaged over about 0.1 eV, is highest (0.78) at −1.30 eV. Within 1.5 eV of the Fermi level it is lowest (0.26) at +0.70 eV.", "The remaining notes are on the crystal's structure and ground state.", "Another structure of this formula, one from Alexandria in space group Pmma, lies 60 meV per atom below the crystal."]}, "run_times": {"this_property": ["Our DFT code, r²SCAN single point with density of states, 2 runs (12 atoms, 486 k-points, 2,560-point k-mesh for the density of states): 41 to 55 s each on 16 vCPUs (Intel Xeon).", "Of these, the runs added for the analysis of the shells (methods run: r²SCAN) used 11 vCPU-minutes.", "Of these, the runs added for the analysis of the Fermi level (methods run: r²SCAN) used 15 vCPU-minutes.", "A calculation may also rest on runs that weren't added for it."]}}